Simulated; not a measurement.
{"formula": "FeCo2", "space_group": "I4/mmm", "property": "electric field gradients and quadrupole couplings", "method": {"name": "r²SCAN", "program": "dft", "known_error": "In our tests on 74 crystals, none a known magnet or with a U, 83 quadrupole couplings lay typically 10% from the measured ones, but small ones can be far off, and in four salts with nearly degenerate d orbitals Fe's Mössbauer splittings were mostly 1.6 to 3 times too large."}, "notes": ["The gradients are for atoms at rest. Vzz is the tensor's principal value of largest size. A coupling is the size of eQVzz/h, for the isotope's tabulated quadrupole moment Q (Stone, IAEA, INDC(NDS)-0833, 2021).", "The gradients are those of the magnetic state, whose order, uneven filling of the orbitals or slight distortion can give a site a gradient or an asymmetry that the structure's symmetry forbids. Where it makes a site's atoms differ, the largest is given. An NQR line leaves out the hyperfine field of that order, which would split it.", "The remaining notes are on the crystal's structure and ground state.", "r²SCAN puts the magnetic metals Cr, Fe and Co too low in energy beside many of their compounds, so one that has been made can seem unstable, most of all where that element is among its competing phases.", "r²SCAN can give a metal moments that are too large, or that the real one lacks, and can choose the wrong order."], "caution": "Some of these results are doubtful; see the notes after them.", "values": {"sites": {"Fe": {"Vzz_1e21_V_per_m2": 0.42, "asymmetry": 0.0}, "Co": {"Vzz_1e21_V_per_m2": 0.82, "asymmetry": 0.0, "Vzz_axis": "along c", "isotope": "59Co", "quadrupole_coupling_size_MHz": 8.37, "highest_NQR_line_MHz": 1.79}}}, "structure": {"cell": {"a": 2.82, "c": 8.486}, "sites": [["Fe", "2a", 0, 0, 0], ["Co", "4e", 0, 0, 0.3341]], "relaxed_in": "r²SCAN", "starting_structure": "a calculated one from the Alexandria database"}, "ground_state": {"method": "r²SCAN", "program": "dft", "energy_above_hull_meV_per_atom": 7, "magnetic_order": "ferromagnetic"}, "notes_on_the_results": {"notes": ["By Löwdin's projections, Co's d orbitals hold 7.75 electrons, and dxy + dx²−y² − (dxz + dyz)/2 − dz² is +0.03, with z along the axis of Vzz. These counts move charge from anions to cations, so they compare only between sites with like neighbours, and to about 0.03 electron. A positive imbalance makes Vzz more positive, but uneven p orbitals, which aren't counted, often outweigh it.", "At Fe, a coarser mesh of k-points may change the gradient by up to a quarter, or by 0.04 × 10²¹ V/m² where it is small."]}, "run_times": {"this_property": ["r²SCAN single point with electric field gradients, 2 runs (3 atoms, spin-polarised): 32 s (11,979 k-points) and 83 s (30,375 k-points) on 16 vCPUs (AMD EPYC).", "r²SCAN single point (3 atoms, 6,561 k-points, spin-polarised): 62 s on 4 vCPUs (AMD EPYC).", "Together these used 35 vCPU-minutes."]}}